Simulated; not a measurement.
{"formula": "Th2Zn", "space_group": "I4/mcm", "property": "relaxed structure and formation energy", "method": {"name": "r²SCAN", "program": "our DFT code", "known_error": "On alloys and other crystals with few anions or none in our tests, it missed measured formation enthalpies by 0.05 eV per atom and volumes by 1.5% on average. Its competing phases and elements may have used one too. Put on one zero, their energies agreed within 0.13 meV per atom in nine of ten, but about one magnetic run in fifty ended in another state."}, "notes": ["A learned potential took the relaxation's first steps, and DFT finished it. No distortion of lower symmetry was looked for, except any that an order of spins or orbitals brings, so the crystal may be unstable against one.", "The values with spin–orbit coupling rest on a further run, with no atom moved. All the others leave it out. In our tests on ThN and ThTe, the coupling raised the formation energy by 0.01 eV per atom in our DFT code, but by 0.06 and 0.03 in VASP.", "The hull is built from a list of measured and predicted phases of these elements, in the same method. Most of those were relaxed by a learned potential and then loosely by DFT, which in a few left the potential's cell as it was.", "In our tests the cohesive energies of Th to Cm missed by up to 1 eV per atom.", "The states at the Fermi level are averaged over about 0.1 eV.", "The formation energy is relative to fcc Th and hcp Zn.", "Thorium has no stable isotope, so this crystal is radioactive."], "structure": {"cell": {"a": 7.647, "c": 5.518}, "sites": [["Th", "8h", 0.1581, 0.6581, 0], ["Zn", "4a", 0, 0, 0.25]], "relaxed_in": "r²SCAN", "before_relaxation": {"source": "a measured one from the Crystallography Open Database", "space_group": "I4/mcm", "cell": {"a": 7.614, "c": 5.658}, "sites": [["Th", "8h", 0.1592, 0.6592, 0], ["Zn", "4a", 0, 0, 0.25]]}}, "values": {"formation_energy_eV_per_atom": -0.167, "energy_above_hull_meV_per_atom": 0, "cohesive_energy_eV_per_atom": 4.62, "band_gap_eV": 0.0, "states_at_fermi_level_per_eV_per_atom": 0.91, "unenhanced_sommerfeld_coefficient_mJ_per_K2_per_mol_of_atoms": 2.16, "density_g_per_cm3": 10.9, "volume_Å3_per_atom": 26.89, "magnetic_order": "none", "formation_energy_with_spin_orbit_eV_per_atom": -0.176, "band_gap_with_spin_orbit_eV": 0.0, "states_at_fermi_level_with_spin_orbit_per_eV_per_atom": 0.84, "dimensions_of_bonding": 3, "is_polar": false, "nearest_neighbours_Å": {"Zn–Zn": 2.76, "Th–Zn": 3.19}, "neighbours": {"Th": "4 Zn at 3.19 Å and 7 Th (2 at 3.40, 1 at 3.42 and 4 at 3.67 Å)", "Zn": "2 Zn at 2.76 Å (180° apart) and 8 Th at 3.19 Å"}, "lowest_mixture_of_other_formulas": [{"formula": "ThZn2", "space_group": "P6_3/mmc", "share_of_atoms": 0.5, "formation_energy_eV_per_atom": -0.32, "structure_is_by_analogy": true}, {"formula": "Th", "share_of_atoms": 0.5}], "energy_above_that_mixture_meV_per_atom": -7}, "measured": ["Measured at an unlisted temperature: a = 7.614 Å and c = 5.658 Å (Havinga et al., Journal of the Less-Common Metals 27, 169, 1972; COD 1524526). The relaxed volume is 1.6% smaller. In the measured cell, the relaxed fractional coordinates put every atom within 0.02 Å of its measured place.", "The measured melting point is 1328 K, under confined vapour, by thermal analysis (Chiotti and Gill, “Phase Diagram and Thermodynamic Properties of the Thorium-Zinc System”).", "Measured: volume 27.15 Å³/atom (diffraction).", "Measured: volume 27.33 Å³/atom (diffraction)."], "notes_on_the_results": {"notes": ["Learned potentials relaxed some other structures of this formula and put them higher, and DFT didn't calculate them. The nearest is in space group I4/mmm, and is estimated to lie about 85 meV per atom higher.", "The relaxed crystal is itself among the listed phases, one from the Materials Project, and the Materials Project or the COD lists a sample in its space group.", "No lower state came from starting with parallel or opposed spins."]}, "run_times": {"relaxation_and_ground_state": ["Our DFT code, r²SCAN single point, 10 runs: from 9 s (6 atoms, 256 k-points, light settings) to 30 s (6 atoms, 256 k-points, spin-polarised, light settings) on 4 vCPUs (AMD EPYC), summing to 2.9 min.", "Our DFT code, r²SCAN single point (12 atoms, 128 k-points, spin-polarised, light settings): 11 s on 16 vCPUs (AMD EPYC).", "Our DFT code, r²SCAN relaxation (6 atoms, 256 k-points, 6 steps): 19 s on 4 vCPUs (AMD EPYC).", "Our DFT code, r²SCAN relaxation (6 atoms, 9×9×9 k-mesh, 5 steps): 11 s on 16 vCPUs (AMD EPYC).", "Our DFT code, r²SCAN single point with band energies (6 atoms, 7×7×7 k-mesh, bands at 145 k-points): 21 s on 4 vCPUs (AMD EPYC).", "Our DFT code, r²SCAN single point with density of states (6 atoms, 6×6×6 k-mesh, 12×12×12 k-mesh for the density of states): 21 s on 4 vCPUs (AMD EPYC).", "Our DFT code, r²SCAN+SOC single point with density of states (6 atoms, 6×6×6 k-mesh, 12×12×12 k-mesh for the density of states): 24 s on 16 vCPUs (AMD EPYC).", "Together these used 28 vCPU-minutes."]}}